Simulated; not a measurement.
{"formula": "C13H22SSi2", "space_group": "P-1", "property": "band gap", "method": {"name": "HSE06, without phonons or spin–orbit coupling, but for the values that name the coupling", "program": "dft", "known_error": ""}, "notes": ["HSE06's band edges were sought on its k-mesh, at points where the ground state's bands lie at or near their edges, and where its own levels pointed to a narrower gap. So a place that symmetry doesn't fix is usually taken from those bands, and is only rough.", "Coordinates of k are in the reciprocal axes of the conventional cell."], "caution": "The crystal's structure or ground state is in some doubt; see the notes after the results.", "structure": {"cell": {"a": 7.26, "b": 9.185, "c": 11.915, "alpha": 91.41, "beta": 96.92, "gamma": 100.42}, "sites": [["Si", "2i", 0.0922, 0.121, 0.3371], ["Si", "2i", 0.3137, 0.7085, 0.0412], ["C", "2i", 0.1387, 0.8346, 0.0448], ["C", "2i", 0.1572, 0.9783, 0.6992], ["C", "2i", 0.1166, 0.2487, 0.4617], ["C", "2i", 0.1509, 0.3332, 0.5452], ["C", "2i", 0.1424, 0.3915, 0.7434], ["C", "2i", 0.1666, 0.2335, 0.2174], ["C", "2i", 0.1942, 0.4324, 0.6402], ["C", "2i", 0.1872, 0.4851, 0.8407], ["C", "2i", 0.2535, 0.9873, 0.376], ["C", "2i", 0.2291, 0.5681, 0.9254], ["C", "2i", 0.3493, 0.6214, 0.1797], ["C", "2i", 0.3299, 0.6216, 0.4764], ["C", "2i", 0.4552, 0.1879, 0.9922], ["H", "2i", 0.002, 0.2279, 0.9478], ["H", "2i", 0.1818, 0.9144, 0.1169], ["H", "2i", 0.1293, 0.8975, 0.9684], ["H", "2i", 0.1666, 0.049, 0.7757], ["H", "2i", 0.0699, 0.3094, 0.1944], ["H", "2i", 0.2164, 0.5694, 0.2078], ["H", "2i", 0.191, 0.6295, 0.4338], ["H", "2i", 0.2071, 0.049, 0.6327], ["H", "2i", 0.065, 0.2798, 0.7492], ["H", "2i", 0.2511, 0.8989, 0.7172], ["H", "2i", 0.1667, 0.1622, 0.1428], ["H", "2i", 0.2141, 0.927, 0.45], ["H", "2i", 0.2469, 0.9052, 0.3068], ["H", "2i", 0.4226, 0.7063, 0.2439], ["H", "2i", 0.4297, 0.723, 0.4666], ["H", "2i", 0.3086, 0.2984, 0.2389], ["H", "2i", 0.3531, 0.262, 0.9914], ["H", "2i", 0.3796, 0.5279, 0.4405], ["H", "2i", 0.4376, 0.5375, 0.1752], ["H", "2i", 0.4003, 0.0446, 0.3949], ["H", "2i", 0.3993, 0.0966, 0.9298], ["H", "2i", 0.4689, 0.1416, 0.0757], ["S", "2i", 0.3257, 0.6103, 0.6269]], "relaxed_in": "r²SCAN+rVV10", "starting_structure": "a measured one from the Crystallography Open Database"}, "values": {"band_gap_eV": 2.9, "gap_type": "indirect", "valence_top_at": "near k = (0.39, 0.36, −0.22)", "conduction_bottom_at": "zone-boundary point k = (0, 0.5, 0)", "least_direct_gap_eV": 2.95, "least_direct_gap_at": "near k = (−0.33, 0.5, 0.22)", "band_gap_with_spin_orbit_eV": 2.9}, "ground_state": {"method": "r²SCAN+rVV10", "program": "dft", "energy_above_hull_meV_per_atom": 195, "band_gap_eV": 2.21, "magnetic_order": "none"}, "notes_on_the_results": {"notes": ["Spin–orbit coupling doesn't change the gap in r²SCAN on this structure, and so is taken not to change HSE06's.", "The remaining notes are on the crystal's structure and ground state.", "The crystal's relaxation moved far from the starting structure.", "Its volume ends 8% smaller than in the measured structure from which it began. The calculation leaves out thermal and zero-point expansion."]}, "run_times": {"this_property": ["HSE06 single point with band energies (76 atoms, 12 k-points, bands at 8 k-points): 33 s on 32 vCPUs (Intel Xeon).", "r²SCAN single point, 2 runs (76 atoms): 17 s (18 k-points) and 26 s (60 k-points) on 16 vCPUs (Intel Xeon).", "r²SCAN single point with band energies, 2 runs (76 atoms, 18 k-points): 23 s (bands at 30 k-points) and 34 s (bands at 67 k-points) on 16 vCPUs (Intel Xeon).", "r²SCAN+SOC single point with band energies (76 atoms, 18 k-points, with a search for the band edges over many further k-points): 43 s on 16 vCPUs (Intel Xeon).", "Together these used 56 vCPU-minutes.", "Of these, the runs added for a study of the band edges with spin–orbit coupling (methods run: r²SCAN, r²SCAN+SOC) used 38 vCPU-minutes.", "A calculation may also rest on runs that weren't added for it."]}}